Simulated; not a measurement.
{"formula": "TaW5", "space_group": "C2/m", "property": "relaxed structure and formation energy", "method": {"name": "r²SCAN", "program": "dft", "known_error": "On alloys and other crystals with few anions or none in our tests, it missed measured formation enthalpies by 0.05 eV per atom and volumes by 1.5% on average. Its competing phases and elements may have used one too. Put on one zero, their energies agreed within 0.13 meV per atom in nine of ten, but about one magnetic run in fifty ended in another state."}, "notes": ["A learned potential took the relaxation's first steps, and DFT finished it. No distortion of lower symmetry was looked for, except any that an order of spins or orbitals brings, so the crystal may be unstable against one.", "The values with spin–orbit coupling rest on a further run, with no atom moved. All the others leave it out.", "The hull is built from a list of measured and predicted phases of these elements, in the same method. Most of those were relaxed by a learned potential and then loosely by DFT, which in a few left the potential's cell as it was.", "In our tests the cohesive energies of 22 transition metals missed by 0.4 eV per atom on average, and a compound carries its elements' errors in proportion.", "The states at the Fermi level are averaged over about 0.1 eV.", "A label such as W1 counts that element's sites, in the structure's order.", "The formation energy is relative to bcc Ta and bcc W."], "values": {"formation_energy_eV_per_atom": -0.076, "energy_above_hull_meV_per_atom": 0, "cohesive_energy_eV_per_atom": 8.04, "band_gap_eV": 0.0, "states_at_fermi_level_per_eV_per_atom": 0.34, "unenhanced_sommerfeld_coefficient_mJ_per_K2_per_mol_of_atoms": 0.81, "density_g_per_cm3": 18.8, "volume_Å3_per_atom": 16.19, "magnetic_order": "none", "formation_energy_with_spin_orbit_eV_per_atom": -0.075, "band_gap_with_spin_orbit_eV": 0.0, "states_at_fermi_level_with_spin_orbit_per_eV_per_atom": 0.32, "dimensions_of_bonding": 3, "is_polar": false, "nearest_neighbours_Å": {"W–W": 2.72, "Ta–W": 2.78}, "neighbours": {"Ta": "12 W (8 at 2.78, 2 at 3.18 and 2 at 3.19 Å) and 2 Ta at 3.19 Å", "W1": "12 W (8 at 2.76, 2 at 3.17 and 2 at 3.19 Å) and 2 Ta at 3.19 Å", "W2": "11 W (6 at 2.74 to 2.76 and 5 at 3.16 to 3.22 Å) and 3 Ta (2 at 2.78 and 1 at 3.18 Å)", "W3": "12 W (6 at 2.72 to 2.76 and 6 at 3.16 to 3.22 Å) and 2 Ta at 2.78 Å"}, "lowest_mixture_of_other_formulas": [{"formula": "TaW4", "space_group": "I4/m", "share_of_atoms": 0.625, "formation_energy_eV_per_atom": -0.081, "structure_is_from": "Alexandria"}, {"formula": "TaW8", "space_group": "I4/mmm", "share_of_atoms": 0.375, "formation_energy_eV_per_atom": -0.05, "structure_is_from": "Alexandria"}], "energy_above_that_mixture_meV_per_atom": -6}, "structure": {"cell": {"a": 10.085, "b": 3.185, "c": 6.377, "beta": 108.45}, "sites": [["Ta", "2a", 0, 0, 0], ["W", "2c", 0, 0, 0.5], ["W", "4i", 0.3319, 0, 0.1685], ["W", "4i", 0.3314, 0, 0.6633]], "relaxed_in": "r²SCAN", "before_relaxation": {"source": "a calculated one from the Alexandria database", "space_group": "C2/m", "cell": {"a": 10.131, "b": 3.202, "c": 6.414, "beta": 108.47}, "sites": [["Ta", "2a", 0, 0, 0], ["W", "2c", 0, 0, 0.5], ["W", "4i", 0.3319, 0, 0.1683], ["W", "4i", 0.3316, 0, 0.6636]]}}, "notes_on_the_results": {"notes": ["Another structure of this formula, one from Alexandria in space group Cmmm, is level with the crystal, and has nearly the same volume.", "No lower state came from starting with parallel spins."]}, "run_times": {"relaxation_and_ground_state": ["The learned potential PET-MAD, first guess at the structure, which DFT may not use (6 atoms): 12 s on 4 vCPUs (AMD EPYC).", "r²SCAN single point, 5 runs (6 atoms): from 9 s (392 k-points, light settings) to 22 s (972 k-points) on 4 vCPUs (AMD EPYC), summing to 68 s.", "r²SCAN relaxation, 2 runs (6 atoms): 10 s (972 k-points, 4 steps) and 12 s (432 k-points, 6 steps) on 16 vCPUs (AMD EPYC).", "r²SCAN single point with band energies (6 atoms, 480 k-points, bands at 614 k-points): 10 s on 16 vCPUs (AMD EPYC).", "r²SCAN single point with density of states (6 atoms, 225 k-points, 1,800-point k-mesh for the density of states): 6 s on 16 vCPUs (AMD EPYC).", "r²SCAN+SOC single point with density of states (6 atoms, 225 k-points, 1,800-point k-mesh for the density of states): 24 s on 16 vCPUs (AMD EPYC).", "Together these used 22 vCPU-minutes."]}}